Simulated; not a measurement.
{"formula": "Zr3Co2In3", "space_group": "P-62m", "property": "relaxed structure and formation energy", "method": {"name": "r²SCAN", "program": "dft", "known_error": "On magnetic metals in our tests, it missed measured formation enthalpies by 0.08 eV per atom and volumes by 2% on average. Its competing phases and elements may have used any of our builds. Put on one zero, their energies agreed within 0.13 meV per atom in nine of ten, but about one magnetic run in fifty ended in another state."}, "notes": ["A learned potential took the relaxation's first steps, and DFT finished it. No distortion of lower symmetry was looked for, except any that an order of spins or orbitals brings, so the crystal may be unstable against one.", "The hull is built from a list of measured and predicted phases of these elements, in the same method. Most of those were relaxed by a learned potential and then loosely by DFT, which in a few left the potential's cell as it was.", "In our tests the cohesive energies of 22 transition metals missed by 0.4 eV per atom on average, and a compound carries its elements' errors in proportion.", "The states at the Fermi level are averaged over about 0.1 eV.", "The formation energy is relative to ω-Zr (lower in r²SCAN than its usual form), ferromagnetic fcc Co (lower in r²SCAN than its usual form) and tetragonal In.", "Our list of phases has no other structure of this formula, so none was compared.", "r²SCAN puts the magnetic metals Cr, Fe and Co too low in energy beside many of their compounds, so one that has been made can seem unstable, most of all where that element is among its competing phases. In our tests, the formation energies of CoSb, Co₂P, Zr₂Co, HfCo₂, FeGe, FeSi and Cr₃Si lay about 0.1 to 0.2 eV per atom above measured ones, but those of Pt's alloys with Cr or Fe (CrPt₃, FePt, FePt₃ and Fe₃Pt) lay about as far below.", "r²SCAN can give a metal moments that are too large, or that the real one lacks, and can choose the wrong order."], "values": {"formation_energy_eV_per_atom": -0.395, "energy_above_hull_meV_per_atom": 0, "cohesive_energy_eV_per_atom": 4.61, "band_gap_eV": 0.0, "states_at_fermi_level_per_eV_per_atom": 0.5, "unenhanced_sommerfeld_coefficient_mJ_per_K2_per_mol_of_atoms": 1.18, "density_g_per_cm3": 8.01, "volume_Å3_per_atom": 19.07, "magnetic_order": "antiferromagnetic", "kind_of_order_is_decided_in_this_method": true, "net_moment_μB_per_formula_unit": 0.0, "dimensions_of_bonding": 3, "is_polar": false, "nearest_neighbours_Å": {"Zr–Co": 2.73, "Co–In": 2.87}, "neighbours": {"Zr": "4 Co at 2.73 Å, 6 In (2 at 2.99 and 4 at 3.15 Å) and 2 Zr at 3.29 Å", "Co": "6 Zr at 2.73 Å and 3 In at 2.87 Å", "In": "2 Co at 2.87 Å, 4 In (2 at 2.97 and 2 at 3.29 Å) and 6 Zr (2 at 2.99 and 4 at 3.15 Å)"}, "shortest_distances_of_other_pairs_Å": {"Co–Co": 3.29}, "lowest_mixture_of_other_formulas": [{"formula": "Zr4Co2In5", "space_group": "P2/m", "share_of_atoms": 0.393, "formation_energy_eV_per_atom": -0.404, "structure_is_from": "the Materials Project"}, {"formula": "Zr5Co2In4", "space_group": "Pbam", "share_of_atoms": 0.393, "formation_energy_eV_per_atom": -0.428, "structure_is_by_analogy": true}, {"formula": "Co2ZrIn", "space_group": "Fm-3m", "share_of_atoms": 0.214, "formation_energy_eV_per_atom": -0.304, "structure_is_from": "the Materials Project"}], "energy_above_that_mixture_meV_per_atom": -3}, "structure": {"cell": {"a": 7.319, "c": 3.289}, "sites": [["Zr", "3f", 0.4239, 0, 0], ["Co", "2d", "1/3", "2/3", 0.5], ["In", "3g", 0.7654, 0, 0.5]], "relaxed_in": "r²SCAN", "before_relaxation": {"source": "a calculated one from the Alexandria database", "space_group": "P-62m", "cell": {"a": 7.292, "c": 3.327}, "sites": [["Zr", "3f", 0.4249, 0, 0], ["Co", "2d", "1/3", "2/3", 0.5], ["In", "3g", 0.7642, 0, 0.5]]}}, "notes_on_the_results": {"notes": ["The relaxed crystal is itself among the listed phases, one from Alexandria."]}, "run_times": {"relaxation_and_ground_state": ["The learned potential PET-OMat, first guess at the structure, which DFT may not use (8 atoms): 6 s on 4 vCPUs (AMD EPYC).", "r²SCAN single point, 15 runs: from 9 s (8 atoms, 275 k-points, light settings) to 3.0 min (16 atoms, 216 k-points, spin-polarised, light settings) on 4 vCPUs, summing to 11 min.", "r²SCAN single point, 4 runs (spin-polarised): from 10 s (8 atoms, 735 k-points) to 52 s (16 atoms, 198 k-points, light settings) on 16 vCPUs, summing to 2.0 min.", "r²SCAN relaxation, 3 runs (8 atoms, 275 k-points, spin-polarised, 5 steps): 32 to 90 s each on 4 vCPUs (AMD EPYC), summing to 3.3 min.", "r²SCAN single point with band energies (8 atoms, 735 k-points, bands at 181 k-points, spin-polarised): 62 s on 4 vCPUs (Intel Xeon 6975P-C).", "Together these used 95 vCPU-minutes."]}}